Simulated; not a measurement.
{"formula": "C2H6O6Sr", "space_group": "P2_12_12_1", "property": "relaxed structure and formation energy", "method": {"name": "r²SCAN+rVV10", "program": "dft", "known_error": "On molecular and organic crystals with hydrogen in our tests, none with a Hubbard U, it put 14 formation energies 0.1 eV per atom below their measured enthalpies, and made volumes 5% too small, on average. Its competing phases and elements may have used any of our builds. Put on one zero, their energies agreed within 0.13 meV per atom in nine of ten, but about one magnetic run in fifty ended in another state."}, "notes": ["The hull is built from a list of measured and predicted phases of these elements, in the same method. Most of those were relaxed by a learned potential and then loosely by DFT, which in a few left the potential's cell as it was.", "The formation energy leaves out zero-point energy, which matters with so much hydrogen.", "An organic compound can lie far above the hull and still keep, since its bonds change only over high barriers.", "The groups are judged by their atoms' distances, and leave out bonds to metals.", "A label such as H1 counts that element's sites, in the structure's order.", "The relaxed crystal is itself among the listed phases, one from the Materials Project.", "The gap in r²SCAN+rVV10 is typically 20 to 30% too narrow, by our tests."], "caution": "Some of these results are doubtful; see the notes after them.", "values": {"formation_energy_eV_per_atom": -1.399, "energy_above_hull_meV_per_atom": 79, "cohesive_energy_eV_per_atom": 4.63, "band_gap_eV": 5.71, "gap_is_direct": true, "least_direct_gap_eV": 5.71, "density_g_per_cm3": 2.34, "volume_Å3_per_atom": 10.12, "magnetic_order": "none", "covalent_groups_of_non_metals_per_formula_unit": {"CHO2": 2, "H2O": 2}, "dimensions_of_bonding": 3, "is_polar": false, "nearest_neighbours_Å": {"H–O": 0.99, "H–C": 1.1, "C–O": 1.25, "Sr–O": 2.51}, "neighbours": {"Sr": "8 O at 2.51 to 2.64 Å", "H1 and H5": "1 C at 1.10 to 1.11 Å", "H2, H3, H4 and H6": "1 O at 0.99 Å, facing 1 O at 1.66 to 1.73 Å (O–H···O 170 to 176°)", "C1 and C2": "1 H at 1.10 to 1.11 Å and 2 O at 1.25 to 1.26 Å (O–C–O 125°)", "O1": "2 H at 0.99 Å (105° apart) and 2 Sr at 2.62 and 2.64 Å (Sr–O–Sr 96°)", "O2 and O5": "1 C at 1.25 to 1.26 Å and 2 Sr at 2.55 to 2.62 Å", "O3": "1 C at 1.26 Å", "O4": "1 C at 1.26 Å and 1 Sr at 2.51 Å", "O6": "2 H at 0.99 Å (108° apart) and 1 Sr at 2.64 Å"}, "shortest_distances_of_other_pairs_Å": {"Sr–Sr": 3.9}, "lowest_mixture_of_other_formulas": [{"formula": "H2O", "space_group": "R-3", "share_of_atoms": 0.6, "formation_energy_eV_per_atom": -1.067, "structure_is_from": "the Materials Project"}, {"formula": "SrCO3", "space_group": "Pnma", "share_of_atoms": 0.333, "formation_energy_eV_per_atom": -2.512, "structure_is_from": "the Materials Project"}, {"formula": "C", "share_of_atoms": 0.067}], "energy_above_that_mixture_meV_per_atom": 79}, "structure": {"cell": {"a": 7.022, "b": 7.232, "c": 11.959}, "sites": [["Sr", "4a", 0.2008, 0.2438, 0.4288], ["H", "4a", 0.0179, 0.7194, 0.416], ["H", "4a", 0.0184, 0.4636, 0.9174], ["H", "4a", 0.1153, 0.0711, 0.665], ["H", "4a", 0.1123, 0.9485, 0.2623], ["H", "4a", 0.1262, 0.4694, 0.6925], ["H", "4a", 0.2089, 0.1218, 0.8338], ["C", "4a", 0.0457, 0.1528, 0.0099], ["C", "4a", 0.2168, 0.5277, 0.1862], ["O", "4a", 0.0307, 0.0892, 0.6], ["O", "4a", 0.0459, 0.9792, 0.0064], ["O", "4a", 0.1135, 0.2562, 0.9351], ["O", "4a", 0.1283, 0.4335, 0.2578], ["O", "4a", 0.1412, 0.618, 0.1084], ["O", "4a", 0.2533, 0.0243, 0.7816]], "relaxed_in": "r²SCAN+rVV10", "before_relaxation": {"source": "a calculated one from the Materials Project", "space_group": "P2_12_12_1", "cell": {"a": 7.212, "b": 7.467, "c": 12.212}, "sites": [["Sr", "4a", 0.1928, 0.2444, 0.428], ["H", "4a", 0.028, 0.7017, 0.4216], ["H", "4a", 0.031, 0.4553, 0.9292], ["H", "4a", 0.0895, 0.0595, 0.6577], ["H", "4a", 0.1289, 0.9536, 0.2564], ["H", "4a", 0.1331, 0.486, 0.6902], ["H", "4a", 0.204, 0.1125, 0.8329], ["C", "4a", 0.0437, 0.1412, 0.0074], ["C", "4a", 0.2133, 0.5235, 0.1874], ["O", "4a", 0.015, 0.0786, 0.5904], ["O", "4a", 0.0513, 0.971, 0.0031], ["O", "4a", 0.1117, 0.2463, 0.9363], ["O", "4a", 0.1225, 0.4371, 0.2591], ["O", "4a", 0.1442, 0.6201, 0.1121], ["O", "4a", 0.2422, 0.0171, 0.7797]]}}, "notes_on_the_results": {"notes": ["DFT reaches this structure both by itself and after a learned potential has taken the relaxation's first steps. No distortion of lower symmetry was looked for, except any that an order of spins or orbitals brings, so the crystal may be unstable against one.", "Through its 8 O, Sr shares faces with 2 Sr. That count leaves out C.", "The formation energy is relative to fcc Sr (ferromagnetic in r²SCAN+rVV10, unlike the real metal; the moments lower that metal by about 8 meV per Sr atom), H₂ molecules, graphite and O₂ molecules.", "Learned potentials relaxed some other structures of this formula and put them higher, and DFT didn't calculate them, so one may still be lower.", "No moments survive from a start with parallel spins.", "The band gap is direct, at a point near k = (0.15, 0, 0). Here k is in the reciprocal axes of the conventional cell."]}, "run_times": {"relaxation_and_ground_state": ["The learned potential PET-MAD, first guess at the structure, which DFT may not use (60 atoms): 24 s on 4 vCPUs (Intel Xeon).", "r²SCAN+rVV10 single point, 3 runs (60 atoms): from 22 s (18 k-points, spin-polarised) to 26 s (64 k-points) on 16 vCPUs (AMD EPYC), summing to 72 s.", "r²SCAN+rVV10 relaxation, 2 runs (60 atoms): 23 s (18 k-points, 7 steps) and 23 s (12 k-points, 8 steps) on 16 vCPUs (AMD EPYC).", "r²SCAN+rVV10 single point with band energies, 2 runs (60 atoms, 18 k-points): 17 s (bands at 10 k-points) and 43 s (bands at 55 k-points) on 16 vCPUs (AMD EPYC).", "Together these used 49 vCPU-minutes."]}}